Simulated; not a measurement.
{"formula": "Y4Ga2O9", "space_group": "Pbcn", "property": "spin–orbit splittings at the band edges", "method": {"name": "r²SCAN with spin–orbit coupling", "program": "dft", "known_error": "In our tests on 11 semiconductors with no atom heavier than tellurium, r²SCAN's split-off energies were typically 5% under the measured ones (in Carrier and Wei, arXiv:cond-mat/0403409), while its gaps are usually too narrow, and its spin splittings have had only one test against measurement (Sakano et al., arXiv:1205.3005)."}, "notes": ["The bands, and so the gap, were made self-consistent with spin–orbit coupling, with no atom moved.", "The crystal has an inversion, which with time reversal keeps every level twofold, so no band's spins are split.", "Coordinates of k are in the reciprocal axes of the conventional cell.", "The remaining notes are on the crystal's structure and ground state.", "The gap in r²SCAN is typically 20 to 30% too narrow, by our tests."], "caution": "The crystal's structure or ground state is in some doubt; see the notes after the results.", "values": {"r²SCAN_gap_without_the_coupling_eV": 4.22, "r²SCAN_gap_with_the_coupling_eV": 4.22, "valence_top_at": "near k = (0, 0, 0.33)", "conduction_bottom_at": "Γ", "valence_spin_splitting_meV": 0, "valence_spin_splitting_coefficient_α_eV_Å": 0, "conduction_spin_splitting_meV": 0, "conduction_spin_splitting_coefficient_α_eV_Å": 0}, "structure": {"cell": {"a": 11.45, "b": 6.033, "c": 10.967}, "sites": [["Y", "8d", 0.0005, 0.2499, 0.0844], ["Y", "8d", 0.1394, 0.2291, 0.7921], ["Ga", "8d", 0.2281, 0.4418, 0.5399], ["O", "4c", 0, 0.035, 0.25], ["O", "8d", 0.0542, 0.3847, 0.6134], ["O", "8d", 0.1169, 0.0435, 0.9697], ["O", "8d", 0.1755, 0.4342, 0.3781], ["O", "8d", 0.2245, 0.2999, 0.1349]], "relaxed_in": "r²SCAN", "starting_structure": "a calculated one from the Materials Project"}, "ground_state": {"method": "r²SCAN", "program": "dft", "energy_above_hull_meV_per_atom": 71, "magnetic_order": "none"}, "notes_on_the_results": {"notes": ["Without the coupling, neither edge is a threefold level that lies clear of the other bands, so no split-off energy is given.", "The remaining notes are on the crystal's structure and ground state.", "Another structure of this formula, one from the Materials Project in space group P2_1/c, lies 42 meV per atom below the crystal."]}, "run_times": {"this_property": ["r²SCAN+SOC single point with band energies (60 atoms, 16 k-points, with a search for the band edges over many further k-points): 69 s on 16 vCPUs (Intel Xeon)."]}}